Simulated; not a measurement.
{"formula": "VN3S2Cl2", "space_group": "P-1", "property": "orbital make-up of the electronic states", "method": {"name": "r²SCAN+rVV10, with Löwdin's projections of the states", "program": "our DFT code", "known_error": "In our tests on 61 crystals, our DFT code and VASP agreed within 0.05 eV on a centre and 1 point on a share nine times in ten, but another choice of orbitals often changes a share by 10 to 60% of itself, and typically moves a centre by 0.1 eV, or by 0.3 for an early metal's d and 0.7 for a metal's p."}, "notes": ["Our DFT code projects the states on free atoms' orbitals, made orthogonal by Löwdin's method, and our own script averages over energy, so counts and shares are approximate.", "A shell's centre is the mean energy of the middle 80% of its filled states, over all its element's atoms, and its marks are the means around their 10% and 90% points. Its count includes its share of the bonds, so a formally empty shell has one too.", "What a shell has below the lowest energy that is counted, as in the 2s bands of N, O and F, is left out, so its count can be short.", "Energies are from the valence-band top, and states are counted down to −12 eV. A shell may have gaps between its marks, so its centre is a mean and needn't be a level. Weight in a distant band can pull a mark far out, and the centre too.", "The shares of the highest filled and the lowest empty state are means over any states that are degenerate with them. Those within 0.3 eV can differ, since a flatter band nearby can outweigh that state.", "The rest of the states lies in shells that aren't named, such as most elements' outer s, or in no orbital, as between the atoms. Most metals' empty p shells aren't projected on, so their neighbours' counts and shares take in part of that weight."], "caution": "The crystal's structure or ground state is in some doubt; see the notes after the results.", "values": {"filled_shells": {"V 3d": {"electrons_per_atom": 3.3, "centre_eV": -3.19, "lower_mark_eV": -6.8, "upper_mark_eV": -0.4}, "N 2p": {"electrons_per_atom": 3.6, "centre_eV": -4.17, "lower_mark_eV": -7.6, "upper_mark_eV": -1.6}, "S 3p": {"electrons_per_atom": 2.8, "centre_eV": -4.88, "lower_mark_eV": -7.6, "upper_mark_eV": -1.2}, "Cl 3p": {"electrons_per_atom": 5.4, "centre_eV": -2.75, "lower_mark_eV": -4.5, "upper_mark_eV": -1.4}}, "shares_within_0.3_eV_of_the_valence_band_top_percent": {"S 3p": 32, "V 3d": 27, "N 2p": 21, "Cl 3p": 19, "the rest": 2}, "shares_within_0.3_eV_of_the_conduction_band_bottom_percent": {"V 3d": 52, "S 3p": 20, "N 2p": 16, "Cl 3p": 8, "the rest": 3}, "shares_of_the_highest_filled_state_percent": {"S 3p": 34, "V 3d": 27, "Cl 3p": 19, "N 2p": 19, "the rest": 1}, "shares_of_the_lowest_empty_state_percent": {"V 3d": 48, "S 3p": 25, "N 2p": 19, "Cl 3p": 5, "the rest": 3}}, "structure": {"cell": {"a": 5.635, "b": 6.852, "c": 7.698, "alpha": 95.36, "beta": 98.79, "gamma": 96.97}, "sites": [["V", "2i", 0.2362, 0.1533, 0.4793], ["N", "2i", 0.0113, 0.741, 0.928], ["N", "2i", 0.0663, 0.9232, 0.6441], ["N", "2i", 0.3426, 0.3051, 0.3365], ["S", "2i", 0.1845, 0.879, 0.8341], ["S", "2i", 0.26, 0.3641, 0.1457], ["Cl", "2i", 0.1826, 0.3814, 0.6927], ["Cl", "2i", 0.3788, 0.8718, 0.3272]], "relaxed_in": "r²SCAN+rVV10", "starting_structure": "a measured one from the Crystallography Open Database"}, "ground_state": {"method": "r²SCAN+rVV10", "program": "our DFT code", "energy_above_hull_meV_per_atom": 322, "magnetic_order": "none"}, "notes_on_the_results": {"notes": ["The remaining notes are on the crystal's structure and ground state.", "At its size, the gap in r²SCAN+rVV10 is typically 20 to 40% too narrow, by our tests, and can be under half the real one."]}, "run_times": {"this_property": ["Our DFT code, r²SCAN+rVV10 single point with density of states (16 atoms, 120 k-points, 640-point k-mesh for the density of states): 52 s on 16 vCPUs (AMD EPYC)."]}}